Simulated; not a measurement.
{"material": "amorphous Be₀.₆La₀.₄O₁.₀₃N₀.₁₁ on GaN", "family": "amorphous insulators on GaN and silicon carbide", "design": {"channel": "GaN", "host": "Be", "guest": "La", "share": 0.4, "nitrogen": 0.1}, "what": "one periodic stack of amorphous Be₀.₆La₀.₄O₁.₀₃N₀.₁₁ and GaN(0001), with two interfaces", "formula": "Be35Ga120La23H18N127O68", "method": "Quenched from the melt with the learned potential PET-MAD, and partly relaxed in r²SCAN with the channel's inner planes held. The barriers use this stack's line-up, HSE06 edges for the channel, and dielectric-dependent PBE0 edges for the vibrating glass. The channel is two mirrored halves, whose backs are capped with hydrogen and face each other across a gap.", "check_against_measurements": {"summary": "Barriers for holes were compared with 18 photoemission values from three groups, mostly of simple oxides on GaN. A change of insulator within one group's values was 0.63 eV off, against 1.03 eV for predicting no change, but among the metal oxides alone it was hardly better than predicting no change. Barriers for electrons failed the same check (1.6 eV off, no better than no change), and oxynitrides, the interface's own dipole and the other properties are unchecked.", "properties": {"barrier for holes": {"bar": "missed, with an error in a change of 0.63 eV, where 0.5 was allowed and predicting no change gives 1.03", "least_change_taken_as_resolved": "0.65 eV"}}, "failed": {"barrier for electrons": "an error in a change of 1.63 eV, against a bar of 0.50 and 1.60 for predicting no change"}}, "known_limit": "Against 12 measured cases on GaN and SiC, ten of this method's conduction edges were within about 0.8 eV, as often high as low. MgO's was about 3 eV too low, and that of an oxide of Al and Ti 1.5 eV too high. So a change in the barrier for electrons between insulators was no better than predicting none.", "caveats": ["By our own rule, a cell is partly crystallised if its cations' strongest Bragg peak is over half a perfect crystal's. Glassy ones have 0.15 to 0.4 of it, and some lie between.", "The hybrid's gaps of these glasses can miss those of real films by about 2 eV either way. Silica's is 9.9 eV against a measured 8.9 (Afanas'ev and Stesmans, 2000), and MgO's barriers on GaN are 2.3 eV for holes and 0.1 for electrons, against a measured 1.2 and 2.8 (Supardan and colleagues, 2019)."], "quench_ps": 13.8, "partly_crystallised": false, "strongest_bragg_peak_of_the_cations": 0.123, "barriers_ev": {"electrons": 1.319, "holes": 0.673}, "r2scan_gap_at_one_k_point_ev": 2.002, "largest_force_left_ev_angstrom": 0.057, "structure_from_learned_potential": {"lattice_angstrom": [[9.567, 5.524, 0.0], [-9.567, 5.524, 0.0], [0.0, 0.0, 47.157]], "sites_fractional": [["Ga", 0.0011, 0.4981, 0.5932], ["Ga", 0.1703, 0.8271, 0.5937], ["Ga", 0.9973, 0.9977, 0.5914], ["Ga", 0.1676, 0.3313, 0.5937], ["Ga", 0.339, 0.6615, 0.5968], ["Ga", 0.3302, 0.1548, 0.5956], ["Ga", 0.4996, 0.4956, 0.595], ["Ga", 0.6675, 0.8311, 0.5925], ["Ga", 0.5028, 0.9982, 0.5942], ["Ga", 0.666, 0.3341, 0.5999], ["Ga", 0.8357, 0.6697, 0.5969], ["Ga", 0.8357, 0.168, 0.5969], ["N", 0.1712, 0.6622, 0.581], ["N", 0.3344, 0.9942, 0.5805], ["N", 0.1688, 0.1641, 0.5813], ["N", 0.3334, 0.4965, 0.5809], ["N", 0.4993, 0.8292, 0.5812], ["N", 0.4968, 0.3258, 0.5826], ["N", 0.668, 0.6622, 0.5814], ["N", 0.8315, 0.0019, 0.5801], ["N", 0.6698, 0.1691, 0.5833], ["N", 0.8341, 0.5017, 0.5829], ["N", 0.0039, 0.8316, 0.5815], ["N", 0.0001, 0.3312, 0.5809], ["Ga", 0.1678, 0.6659, 0.5398], ["Ga", 0.3335, 0.9997, 0.5395], ["Ga", 0.1681, 0.167, 0.5397], ["Ga", 0.3335, 0.5001, 0.5398], ["Ga", 0.4991, 0.8324, 0.5398], ["Ga", 0.5, 0.332, 0.5409], ["Ga", 0.667, 0.6654, 0.5399], ["Ga", 0.8326, 0.0012, 0.5392], ["Ga", 0.6678, 0.1682, 0.5411], ["Ga", 0.8325, 0.4999, 0.5408], ["Ga", 0.0002, 0.832, 0.5398], ["Ga", 0.9996, 0.3326, 0.5397], ["N", 0.0, 0.5, 0.5263], ["N", 0.1667, 0.8333, 0.5263], ["N", 0.0, 0.0, 0.5263], ["N", 0.1667, 0.3333, 0.5263], ["N", 0.3333, 0.6667, 0.5263], ["N", 0.3333, 0.1667, 0.5263], ["N", 0.5, 0.5, 0.5263], ["N", 0.6667, 0.8333, 0.5263], ["N", 0.5, 0.0, 0.5263], ["N", 0.6667, 0.3333, 0.5263], ["N", 0.8333, 0.6667, 0.5263], ["N", 0.8333, 0.1667, 0.5263], ["Ga", 0.0, 0.5, 0.4848], ["Ga", 0.1667, 0.8333, 0.4848], ["Ga", 0.0, 0.0, 0.4848], ["Ga", 0.1667, 0.3333, 0.4848], ["Ga", 0.3333, 0.6667, 0.4848], ["Ga", 0.3333, 0.1667, 0.4848], ["Ga", 0.5, 0.5, 0.4848], ["Ga", 0.6667, 0.8333, 0.4848], ["Ga", 0.5, 0.0, 0.4848], ["Ga", 0.6667, 0.3333, 0.4848], ["Ga", 0.8333, 0.6667, 0.4848], ["Ga", 0.8333, 0.1667, 0.4848], ["N", 0.1667, 0.6667, 0.4713], ["N", 0.3333, 1.0, 0.4713], ["N", 0.1667, 0.1667, 0.4713], ["N", 0.3333, 0.5, 0.4713], ["N", 0.5, 0.8333, 0.4713], ["N", 0.5, 0.3333, 0.4713], ["N", 0.6667, 0.6667, 0.4713], ["N", 0.8333, 1.0, 0.4713], ["N", 0.6667, 0.1667, 0.4713], ["N", 0.8333, 0.5, 0.4713], ["N", 0.0, 0.8333, 0.4713], ["N", 1.0, 0.3333, 0.4713], ["Ga", 0.1667, 0.6667, 0.4298], ["Ga", 0.3333, 1.0, 0.4298], ["Ga", 0.1667, 0.1667, 0.4298], ["Ga", 0.3333, 0.5, 0.4298], ["Ga", 0.5, 0.8333, 0.4298], ["Ga", 0.5, 0.3333, 0.4298], ["Ga", 0.6667, 0.6667, 0.4298], ["Ga", 0.8333, 1.0, 0.4298], ["Ga", 0.6667, 0.1667, 0.4298], ["Ga", 0.8333, 0.5, 0.4298], ["Ga", 0.0, 0.8333, 0.4298], ["Ga", 1.0, 0.3333, 0.4298], ["N", 0.0, 0.5, 0.4162], ["N", 0.1667, 0.8333, 0.4162], ["N", 0.0, 0.0, 0.4162], ["N", 0.1667, 0.3333, 0.4162], ["N", 0.3333, 0.6667, 0.4162], ["N", 0.3333, 0.1667, 0.4162], ["N", 0.5, 0.5, 0.4162], ["N", 0.6667, 0.8333, 0.4162], ["N", 0.5, 0.0, 0.4162], ["N", 0.6667, 0.3333, 0.4162], ["N", 0.8333, 0.6667, 0.4162], ["N", 0.8333, 0.1667, 0.4162], ["Ga", 0.0, 0.5, 0.3747], ["Ga", 0.1667, 0.8333, 0.3747], ["Ga", 0.0, 0.0, 0.3747], ["Ga", 0.1667, 0.3333, 0.3747], ["Ga", 0.3333, 0.6667, 0.3747], ["Ga", 0.3333, 0.1667, 0.3747], ["Ga", 0.5, 0.5, 0.3747], ["Ga", 0.6667, 0.8333, 0.3747], ["Ga", 0.5, 0.0, 0.3747], ["Ga", 0.6667, 0.3333, 0.3747], ["Ga", 0.8333, 0.6667, 0.3747], ["Ga", 0.8333, 0.1667, 0.3747], ["N", 0.1667, 0.6667, 0.3611], ["N", 0.3333, 1.0, 0.3611], ["N", 0.1667, 0.1667, 0.3611], ["N", 0.3333, 0.5, 0.3611], ["N", 0.5, 0.8333, 0.3611], ["N", 0.5, 0.3333, 0.3611], ["N", 0.6667, 0.6667, 0.3611], ["N", 0.8333, 1.0, 0.3611], ["N", 0.6667, 0.1667, 0.3611], ["N", 0.8333, 0.5, 0.3611], ["N", 0.0, 0.8333, 0.3611], ["N", 1.0, 0.3333, 0.3611], ["H", 0.3333, 1.0, 0.3395], ["H", 0.1667, 0.1667, 0.3395], ["H", 0.3333, 0.5, 0.3395], ["H", 0.5, 0.8333, 0.3395], ["H", 0.6667, 0.6667, 0.3395], ["H", 0.6667, 0.1667, 0.3395], ["H", 0.8333, 0.5, 0.3395], ["H", 0.0, 0.8333, 0.3395], ["H", 1.0, 0.3333, 0.3395], ["Ga", 0.9989, 0.5039, 0.9988], ["Ga", 0.1678, 0.8389, 0.0021], ["Ga", 0.9962, 0.003, 0.9996], ["Ga", 0.1685, 0.3315, 0.9999], ["Ga", 0.329, 0.6632, 0.0003], ["Ga", 0.3317, 0.1646, 0.999], ["Ga", 0.5025, 0.4915, 0.0001], ["Ga", 0.6582, 0.8238, 0.9996], ["Ga", 0.5007, 0.996, 0.9998], ["Ga", 0.6618, 0.3219, 0.0006], ["Ga", 0.8373, 0.6731, 0.0005], ["Ga", 0.8311, 0.1647, 1.0], ["N", 0.164, 0.6683, 0.0134], ["N", 0.3366, 0.0011, 0.0137], ["N", 0.1649, 0.1652, 0.0144], ["N", 0.3358, 0.498, 0.0128], ["N", 0.4953, 0.828, 0.0137], ["N", 0.4988, 0.3263, 0.0142], ["N", 0.6657, 0.6617, 0.0134], ["N", 0.8266, 0.995, 0.013], ["N", 0.6659, 0.161, 0.0148], ["N", 0.8291, 0.4985, 0.0121], ["N", 0.0008, 0.8376, 0.0147], ["N", 0.0008, 0.3355, 0.0121], ["Ga", 0.1663, 0.6667, 0.0551], ["Ga", 0.3346, 0.0011, 0.0551], ["Ga", 0.1667, 0.1663, 0.0551], ["Ga", 0.3338, 0.4996, 0.0547], ["Ga", 0.4997, 0.8331, 0.055], ["Ga", 0.4997, 0.3321, 0.0552], ["Ga", 0.6666, 0.6661, 0.055], ["Ga", 0.8325, 0.9993, 0.0547], ["Ga", 0.6666, 0.1657, 0.0555], ["Ga", 0.8327, 0.4998, 0.0545], ["Ga", 0.0001, 0.8343, 0.0556], ["Ga", 0.0002, 0.3337, 0.0544], ["N", 0.0, 0.5, 0.0686], ["N", 0.1667, 0.8333, 0.0686], ["N", 0.0, 0.0, 0.0686], ["N", 0.1667, 0.3333, 0.0686], ["N", 0.3333, 0.6667, 0.0686], ["N", 0.3333, 0.1667, 0.0686], ["N", 0.5, 0.5, 0.0686], ["N", 0.6667, 0.8333, 0.0686], ["N", 0.5, 0.0, 0.0686], ["N", 0.6667, 0.3333, 0.0686], ["N", 0.8333, 0.6667, 0.0686], ["N", 0.8333, 0.1667, 0.0686], ["Ga", 0.0, 0.5, 0.1101], ["Ga", 0.1667, 0.8333, 0.1101], ["Ga", 0.0, 0.0, 0.1101], ["Ga", 0.1667, 0.3333, 0.1101], ["Ga", 0.3333, 0.6667, 0.1101], ["Ga", 0.3333, 0.1667, 0.1101], ["Ga", 0.5, 0.5, 0.1101], ["Ga", 0.6667, 0.8333, 0.1101], ["Ga", 0.5, 0.0, 0.1101], ["Ga", 0.6667, 0.3333, 0.1101], ["Ga", 0.8333, 0.6667, 0.1101], ["Ga", 0.8333, 0.1667, 0.1101], ["N", 0.1667, 0.6667, 0.1237], ["N", 0.3333, 1.0, 0.1237], ["N", 0.1667, 0.1667, 0.1237], ["N", 0.3333, 0.5, 0.1237], ["N", 0.5, 0.8333, 0.1237], ["N", 0.5, 0.3333, 0.1237], ["N", 0.6667, 0.6667, 0.1237], ["N", 0.8333, 1.0, 0.1237], ["N", 0.6667, 0.1667, 0.1237], ["N", 0.8333, 0.5, 0.1237], ["N", 0.0, 0.8333, 0.1237], ["N", 1.0, 0.3333, 0.1237], ["Ga", 0.1667, 0.6667, 0.1652], ["Ga", 0.3333, 1.0, 0.1652], ["Ga", 0.1667, 0.1667, 0.1652], ["Ga", 0.3333, 0.5, 0.1652], ["Ga", 0.5, 0.8333, 0.1652], ["Ga", 0.5, 0.3333, 0.1652], ["Ga", 0.6667, 0.6667, 0.1652], ["Ga", 0.8333, 1.0, 0.1652], ["Ga", 0.6667, 0.1667, 0.1652], ["Ga", 0.8333, 0.5, 0.1652], ["Ga", 0.0, 0.8333, 0.1652], ["Ga", 1.0, 0.3333, 0.1652], ["N", 0.0, 0.5, 0.1788], ["N", 0.1667, 0.8333, 0.1788], ["N", 0.0, 0.0, 0.1788], ["N", 0.1667, 0.3333, 0.1788], ["N", 0.3333, 0.6667, 0.1788], ["N", 0.3333, 0.1667, 0.1788], ["N", 0.5, 0.5, 0.1788], ["N", 0.6667, 0.8333, 0.1788], ["N", 0.5, 0.0, 0.1788], ["N", 0.6667, 0.3333, 0.1788], ["N", 0.8333, 0.6667, 0.1788], ["N", 0.8333, 0.1667, 0.1788], ["Ga", 0.0, 0.5, 0.2203], ["Ga", 0.1667, 0.8333, 0.2203], ["Ga", 0.0, 0.0, 0.2203], ["Ga", 0.1667, 0.3333, 0.2203], ["Ga", 0.3333, 0.6667, 0.2203], ["Ga", 0.3333, 0.1667, 0.2203], ["Ga", 0.5, 0.5, 0.2203], ["Ga", 0.6667, 0.8333, 0.2203], ["Ga", 0.5, 0.0, 0.2203], ["Ga", 0.6667, 0.3333, 0.2203], ["Ga", 0.8333, 0.6667, 0.2203], ["Ga", 0.8333, 0.1667, 0.2203], ["N", 0.1667, 0.6667, 0.2339], ["N", 0.3333, 1.0, 0.2339], ["N", 0.1667, 0.1667, 0.2339], ["N", 0.3333, 0.5, 0.2339], ["N", 0.5, 0.8333, 0.2339], ["N", 0.5, 0.3333, 0.2339], ["N", 0.6667, 0.6667, 0.2339], ["N", 0.8333, 1.0, 0.2339], ["N", 0.6667, 0.1667, 0.2339], ["N", 0.8333, 0.5, 0.2339], ["N", 0.0, 0.8333, 0.2339], ["N", 1.0, 0.3333, 0.2339], ["H", 0.3333, 1.0, 0.2555], ["H", 0.1667, 0.1667, 0.2555], ["H", 0.3333, 0.5, 0.2555], ["H", 0.5, 0.8333, 0.2555], ["H", 0.6667, 0.6667, 0.2555], ["H", 0.6667, 0.1667, 0.2555], ["H", 0.8333, 0.5, 0.2555], ["H", 0.0, 0.8333, 0.2555], ["H", 1.0, 0.3333, 0.2555], ["N", 0.7153, 0.3319, 0.782], ["O", 0.149, 0.2347, 0.7345], ["Be", 0.8166, 0.8438, 0.6425], ["O", 0.5289, 0.1208, 0.8494], ["Be", 0.781, 0.2162, 0.7722], ["Be", 0.2935, 0.6143, 0.8772], ["La", 0.7406, 0.1737, 0.8715], ["O", 0.3961, 0.3492, 0.9126], ["O", 0.6514, 0.5255, 0.8098], ["O", 0.174, 0.2262, 0.8707], ["Be", 0.462, 0.0464, 0.6981], ["Be", 0.0113, 0.8635, 0.9588], ["O", 0.216, 0.413, 0.775], ["Be", 0.406, 0.3169, 0.9455], ["La", 0.8465, 0.5272, 0.6652], ["O", 0.8977, 0.8618, 0.7668], ["Be", 0.7683, 0.2964, 0.8122], ["La", 0.3448, 0.9333, 0.868], ["O", 0.866, 0.9496, 0.8385], ["Be", 0.1554, 0.1541, 0.9568], ["O", 0.4671, 0.4868, 0.6331], ["La", 0.0899, 0.9299, 0.6636], ["Be", 0.8984, 0.0335, 0.6858], ["N", 0.9384, 0.2902, 0.7514], ["La", 0.4789, 0.263, 0.8238], ["La", 0.3184, 0.6593, 0.8045], ["O", 0.4865, 0.1882, 0.7076], ["N", 0.327, 0.6425, 0.6386], ["O", 0.6463, 0.1054, 0.9171], ["Be", 0.9472, 0.7572, 0.7713], ["Be", 0.3433, 0.9688, 0.6441], ["La", 0.035, 0.943, 0.8664], ["La", 0.8099, 0.7625, 0.7192], ["O", 0.859, 0.7208, 0.6362], ["La", 0.7961, 0.9625, 0.9324], ["La", 0.1953, 0.7282, 0.9296], ["O", 0.28, 0.6973, 0.8517], ["La", 0.9898, 0.5428, 0.8619], ["Be", 0.4767, 0.56, 0.8545], ["O", 0.9968, 0.5212, 0.9593], ["La", 0.1084, 0.3058, 0.8209], ["O", 0.097, 0.9876, 0.7162], ["Be", 0.8488, 0.1428, 0.7363], ["O", 0.1918, 0.8048, 0.6336], ["Be", 0.3487, 0.392, 0.7696], ["O", 0.4568, 0.8278, 0.911], ["O", 0.1061, 0.7849, 0.8865], ["O", 0.6649, 0.5544, 0.9017], ["O", 0.5064, 0.4597, 0.9609], ["O", 0.063, 0.3853, 0.6781], ["O", 0.8491, 0.6621, 0.8567], ["O", 0.1664, 0.3034, 0.9605], ["O", 0.308, 0.0962, 0.6346], ["O", 0.2038, 0.6363, 0.7399], ["O", 0.104, 0.8057, 0.7677], ["La", 0.2276, 0.4638, 0.7179], ["Be", 0.7649, 0.6777, 0.8828], ["Be", 0.9969, 0.1468, 0.6408], ["O", 0.9446, 0.1499, 0.9027], ["La", 0.5229, 0.8391, 0.6617], ["O", 0.5234, 0.0064, 0.9612], ["Be", 0.5392, 0.6696, 0.7559], ["O", 0.4429, 0.6314, 0.8804], ["Be", 0.7292, 0.6183, 0.8362], ["O", 0.0027, 0.7258, 0.6956], ["O", 0.1882, 0.5433, 0.9009], ["O", 0.7961, 0.8265, 0.8894], ["O", 0.0866, 0.5131, 0.8117], ["O", 0.6348, 0.6826, 0.8431], ["O", 0.6271, 0.91, 0.865], ["Be", 0.3193, 0.3104, 0.8829], ["O", 0.348, 0.9823, 0.9199], ["O", 0.9979, 0.3161, 0.8604], ["Be", 0.6073, 0.9334, 0.7323], ["O", 0.3129, 0.4163, 0.6759], ["O", 0.1346, 0.3041, 0.6332], ["O", 0.3037, 0.6446, 0.9615], ["O", 0.5185, 0.9502, 0.7088], ["O", 0.8892, 0.0558, 0.717], ["Be", 0.3554, 0.5103, 0.6472], ["La", 0.4524, 0.6113, 0.9346], ["Be", 0.0636, 0.1125, 0.7138], ["O", 0.8107, 0.1837, 0.8057], ["Be", 0.0429, 0.2332, 0.8792], ["O", 0.8171, 0.1632, 0.9606], ["N", 0.6663, 0.3636, 0.6388], ["O", 0.3286, 0.9543, 0.6784], ["La", 0.1619, 0.0581, 0.767], ["N", 0.3112, 0.1651, 0.9588], ["La", 0.5647, 0.3533, 0.7419], ["Be", 0.665, 0.1517, 0.9506], ["O", 0.3933, 0.5223, 0.8245], ["O", 0.7782, 0.3687, 0.8402], ["La", 0.778, 0.4954, 0.9382], ["La", 0.9946, 0.5081, 0.7669], ["La", 0.4714, 0.3133, 0.6633], ["O", 0.2385, 0.0274, 0.8399], ["Be", 0.0703, 0.2654, 0.7609], ["O", 0.9678, 0.9975, 0.6302], ["Be", 0.5268, 0.4367, 0.8933], ["Be", 0.0105, 0.3603, 0.6463], ["La", 0.7853, 0.9587, 0.7938], ["O", 0.1636, 0.8769, 0.9619], ["O", 0.6074, 0.7899, 0.734], ["O", 0.0543, 0.1411, 0.6756], ["La", 0.0143, 0.3508, 0.933], ["O", 0.8364, 0.6013, 0.7676], ["O", 0.7035, 0.0592, 0.7529], ["O", 0.032, 0.5096, 0.6335], ["O", 0.0287, 0.142, 0.7854], ["Be", 0.4947, 0.9798, 0.9271], ["O", 0.5575, 0.7133, 0.788], ["O", 0.4834, 0.9808, 0.6334], ["La", 0.2006, 0.8229, 0.7217], ["O", 0.6634, 0.2912, 0.9617], ["N", 0.3776, 0.2653, 0.7778], ["O", 0.4563, 0.5118, 0.7482], ["Be", 0.2927, 0.0227, 0.9463], ["O", 0.8801, 0.7152, 0.9614], ["O", 0.8828, 0.196, 0.6362], ["O", 0.6883, 0.5178, 0.7013], ["O", 0.6786, 0.8335, 0.6314], ["O", 0.8275, 0.8815, 0.6759], ["O", 0.8761, 0.421, 0.9032], ["Be", 0.1839, 0.6517, 0.6379], ["Be", 0.5571, 0.6102, 0.8116], ["Be", 0.7387, 0.4871, 0.7891], ["O", 0.6311, 0.7861, 0.961], ["Be", 0.5197, 0.7995, 0.8842], ["O", 0.4572, 0.4023, 0.8637], ["Be", 0.732, 0.8542, 0.8588], ["Be", 0.1528, 0.316, 0.6677], ["N", 0.0054, 0.0062, 0.9584]]}, "structure_after_r2scan": {"lattice_angstrom": [[9.567, 5.524, 0.0], [-9.567, 5.524, 0.0], [0.0, 0.0, 47.157]], "sites_fractional": [["Ga", 0.001, 0.5, 0.5933], ["Ga", 0.1708, 0.8297, 0.5937], ["Ga", 0.9977, 0.9997, 0.5914], ["Ga", 0.1682, 0.3329, 0.5937], ["Ga", 0.3386, 0.663, 0.597], ["Ga", 0.3301, 0.1569, 0.5948], ["Ga", 0.4997, 0.4979, 0.595], ["Ga", 0.6679, 0.8334, 0.5928], ["Ga", 0.5032, 0.0002, 0.5941], ["Ga", 0.6663, 0.3366, 0.6003], ["Ga", 0.8361, 0.6726, 0.597], ["Ga", 0.8369, 0.1706, 0.5966], ["N", 0.1712, 0.6642, 0.5811], ["N", 0.335, 0.9959, 0.5802], ["N", 0.1685, 0.1658, 0.581], ["N", 0.3336, 0.4986, 0.5808], ["N", 0.4997, 0.8311, 0.5813], ["N", 0.4973, 0.3283, 0.5825], ["N", 0.6683, 0.6647, 0.5815], ["N", 0.8318, 0.0037, 0.5801], ["N", 0.6704, 0.1712, 0.5834], ["N", 0.8342, 0.5039, 0.583], ["N", 0.0045, 0.834, 0.5814], ["N", 0.0013, 0.334, 0.5808], ["Ga", 0.1679, 0.6662, 0.5399], ["Ga", 0.3337, 0.9997, 0.5394], ["Ga", 0.168, 0.1673, 0.5396], ["Ga", 0.3335, 0.5004, 0.5399], ["Ga", 0.4991, 0.8326, 0.54], ["Ga", 0.5002, 0.3325, 0.5409], ["Ga", 0.6671, 0.6658, 0.5401], ["Ga", 0.8325, 0.0013, 0.5393], ["Ga", 0.6679, 0.1685, 0.5412], ["Ga", 0.8324, 0.5003, 0.541], ["Ga", 0.0003, 0.8324, 0.5398], ["Ga", 0.9998, 0.333, 0.5397], ["N", 0.0, 0.5, 0.5263], ["N", 0.1667, 0.8333, 0.5263], ["N", 0.0, 0.0, 0.5263], ["N", 0.1667, 0.3333, 0.5263], ["N", 0.3333, 0.6667, 0.5263], ["N", 0.3333, 0.1667, 0.5263], ["N", 0.5, 0.5, 0.5263], ["N", 0.6667, 0.8333, 0.5263], ["N", 0.5, 0.0, 0.5263], ["N", 0.6667, 0.3333, 0.5263], ["N", 0.8333, 0.6667, 0.5263], ["N", 0.8333, 0.1667, 0.5263], ["Ga", 0.0, 0.5, 0.4848], ["Ga", 0.1667, 0.8333, 0.4848], ["Ga", 0.0, 0.0, 0.4848], ["Ga", 0.1667, 0.3333, 0.4848], ["Ga", 0.3333, 0.6667, 0.4848], ["Ga", 0.3333, 0.1667, 0.4848], ["Ga", 0.5, 0.5, 0.4848], ["Ga", 0.6667, 0.8333, 0.4848], ["Ga", 0.5, 0.0, 0.4848], ["Ga", 0.6667, 0.3333, 0.4848], ["Ga", 0.8333, 0.6667, 0.4848], ["Ga", 0.8333, 0.1667, 0.4848], ["N", 0.1667, 0.6667, 0.4713], ["N", 0.3333, 1.0, 0.4713], ["N", 0.1667, 0.1667, 0.4713], ["N", 0.3333, 0.5, 0.4713], ["N", 0.5, 0.8333, 0.4713], ["N", 0.5, 0.3333, 0.4713], ["N", 0.6667, 0.6667, 0.4713], ["N", 0.8333, 1.0, 0.4713], ["N", 0.6667, 0.1667, 0.4713], ["N", 0.8333, 0.5, 0.4713], ["N", 0.0, 0.8333, 0.4713], ["N", 1.0, 0.3333, 0.4713], ["Ga", 0.1667, 0.6667, 0.4298], ["Ga", 0.3333, 1.0, 0.4298], ["Ga", 0.1667, 0.1667, 0.4298], ["Ga", 0.3333, 0.5, 0.4298], ["Ga", 0.5, 0.8333, 0.4298], ["Ga", 0.5, 0.3333, 0.4298], ["Ga", 0.6667, 0.6667, 0.4298], ["Ga", 0.8333, 1.0, 0.4298], ["Ga", 0.6667, 0.1667, 0.4298], ["Ga", 0.8333, 0.5, 0.4298], ["Ga", 0.0, 0.8333, 0.4298], ["Ga", 1.0, 0.3333, 0.4298], ["N", 0.0, 0.5, 0.4162], ["N", 0.1667, 0.8333, 0.4162], ["N", 0.0, 0.0, 0.4162], ["N", 0.1667, 0.3333, 0.4162], ["N", 0.3333, 0.6667, 0.4162], ["N", 0.3333, 0.1667, 0.4162], ["N", 0.5, 0.5, 0.4162], ["N", 0.6667, 0.8333, 0.4162], ["N", 0.5, 0.0, 0.4162], ["N", 0.6667, 0.3333, 0.4162], ["N", 0.8333, 0.6667, 0.4162], ["N", 0.8333, 0.1667, 0.4162], ["Ga", 0.0, 0.5, 0.3747], ["Ga", 0.1667, 0.8333, 0.3747], ["Ga", 0.0, 0.0, 0.3747], ["Ga", 0.1667, 0.3333, 0.3747], ["Ga", 0.3333, 0.6667, 0.3747], ["Ga", 0.3333, 0.1667, 0.3747], ["Ga", 0.5, 0.5, 0.3747], ["Ga", 0.6667, 0.8333, 0.3747], ["Ga", 0.5, 0.0, 0.3747], ["Ga", 0.6667, 0.3333, 0.3747], ["Ga", 0.8333, 0.6667, 0.3747], ["Ga", 0.8333, 0.1667, 0.3747], ["N", 0.1667, 0.6667, 0.3611], ["N", 0.3333, 1.0, 0.3611], ["N", 0.1667, 0.1667, 0.3611], ["N", 0.3333, 0.5, 0.3611], ["N", 0.5, 0.8333, 0.3611], ["N", 0.5, 0.3333, 0.3611], ["N", 0.6667, 0.6667, 0.3611], ["N", 0.8333, 1.0, 0.3611], ["N", 0.6667, 0.1667, 0.3611], ["N", 0.8333, 0.5, 0.3611], ["N", 0.0, 0.8333, 0.3611], ["N", 1.0, 0.3333, 0.3611], ["H", 0.3333, 1.0, 0.3395], ["H", 0.1667, 0.1667, 0.3395], ["H", 0.3333, 0.5, 0.3395], ["H", 0.5, 0.8333, 0.3395], ["H", 0.6667, 0.6667, 0.3395], ["H", 0.6667, 0.1667, 0.3395], ["H", 0.8333, 0.5, 0.3395], ["H", 0.0, 0.8333, 0.3395], ["H", 1.0, 0.3333, 0.3395], ["Ga", 0.9985, 0.506, 0.9986], ["Ga", 0.1678, 0.8416, 0.0023], ["Ga", 0.9958, 0.0053, 0.9998], ["Ga", 0.168, 0.3342, 0.0], ["Ga", 0.329, 0.6654, 0.0002], ["Ga", 0.3317, 0.1678, 0.999], ["Ga", 0.5018, 0.4939, 0.0], ["Ga", 0.6588, 0.8263, 0.9994], ["Ga", 0.5018, 0.9989, 0.9998], ["Ga", 0.6621, 0.325, 0.0005], ["Ga", 0.8372, 0.6745, 0.0005], ["Ga", 0.8314, 0.1681, 0.9999], ["N", 0.1641, 0.6706, 0.0134], ["N", 0.3373, 0.0039, 0.0136], ["N", 0.1648, 0.1678, 0.0145], ["N", 0.3357, 0.5003, 0.0129], ["N", 0.4959, 0.8303, 0.0137], ["N", 0.499, 0.3292, 0.0142], ["N", 0.6658, 0.6638, 0.0134], ["N", 0.8261, 0.9977, 0.013], ["N", 0.6664, 0.1641, 0.0148], ["N", 0.8294, 0.5007, 0.0124], ["N", 0.0004, 0.8395, 0.0148], ["N", 0.0008, 0.3383, 0.0123], ["Ga", 0.1662, 0.667, 0.055], ["Ga", 0.3348, 0.0015, 0.055], ["Ga", 0.1666, 0.1666, 0.0551], ["Ga", 0.3338, 0.4998, 0.0547], ["Ga", 0.4997, 0.8333, 0.0548], ["Ga", 0.4996, 0.3324, 0.0551], ["Ga", 0.6665, 0.6663, 0.0548], ["Ga", 0.8323, 0.9996, 0.0546], ["Ga", 0.6666, 0.1661, 0.0554], ["Ga", 0.8327, 0.5, 0.0544], ["Ga", 0.9999, 0.8345, 0.0556], ["Ga", 0.0002, 0.3341, 0.0544], ["N", 0.0, 0.5, 0.0686], ["N", 0.1667, 0.8333, 0.0686], ["N", 0.0, 0.0, 0.0686], ["N", 0.1667, 0.3333, 0.0686], ["N", 0.3333, 0.6667, 0.0686], ["N", 0.3333, 0.1667, 0.0686], ["N", 0.5, 0.5, 0.0686], ["N", 0.6667, 0.8333, 0.0686], ["N", 0.5, 0.0, 0.0686], ["N", 0.6667, 0.3333, 0.0686], ["N", 0.8333, 0.6667, 0.0686], ["N", 0.8333, 0.1667, 0.0686], ["Ga", 0.0, 0.5, 0.1101], ["Ga", 0.1667, 0.8333, 0.1101], ["Ga", 0.0, 0.0, 0.1101], ["Ga", 0.1667, 0.3333, 0.1101], ["Ga", 0.3333, 0.6667, 0.1101], ["Ga", 0.3333, 0.1667, 0.1101], ["Ga", 0.5, 0.5, 0.1101], ["Ga", 0.6667, 0.8333, 0.1101], ["Ga", 0.5, 0.0, 0.1101], ["Ga", 0.6667, 0.3333, 0.1101], ["Ga", 0.8333, 0.6667, 0.1101], ["Ga", 0.8333, 0.1667, 0.1101], ["N", 0.1667, 0.6667, 0.1237], ["N", 0.3333, 1.0, 0.1237], ["N", 0.1667, 0.1667, 0.1237], ["N", 0.3333, 0.5, 0.1237], ["N", 0.5, 0.8333, 0.1237], ["N", 0.5, 0.3333, 0.1237], ["N", 0.6667, 0.6667, 0.1237], ["N", 0.8333, 1.0, 0.1237], ["N", 0.6667, 0.1667, 0.1237], ["N", 0.8333, 0.5, 0.1237], ["N", 0.0, 0.8333, 0.1237], ["N", 1.0, 0.3333, 0.1237], ["Ga", 0.1667, 0.6667, 0.1652], ["Ga", 0.3333, 1.0, 0.1652], ["Ga", 0.1667, 0.1667, 0.1652], ["Ga", 0.3333, 0.5, 0.1652], ["Ga", 0.5, 0.8333, 0.1652], ["Ga", 0.5, 0.3333, 0.1652], ["Ga", 0.6667, 0.6667, 0.1652], ["Ga", 0.8333, 1.0, 0.1652], ["Ga", 0.6667, 0.1667, 0.1652], ["Ga", 0.8333, 0.5, 0.1652], ["Ga", 0.0, 0.8333, 0.1652], ["Ga", 1.0, 0.3333, 0.1652], ["N", 0.0, 0.5, 0.1788], ["N", 0.1667, 0.8333, 0.1788], ["N", 0.0, 0.0, 0.1788], ["N", 0.1667, 0.3333, 0.1788], ["N", 0.3333, 0.6667, 0.1788], ["N", 0.3333, 0.1667, 0.1788], ["N", 0.5, 0.5, 0.1788], ["N", 0.6667, 0.8333, 0.1788], ["N", 0.5, 0.0, 0.1788], ["N", 0.6667, 0.3333, 0.1788], ["N", 0.8333, 0.6667, 0.1788], ["N", 0.8333, 0.1667, 0.1788], ["Ga", 0.0, 0.5, 0.2203], ["Ga", 0.1667, 0.8333, 0.2203], ["Ga", 0.0, 0.0, 0.2203], ["Ga", 0.1667, 0.3333, 0.2203], ["Ga", 0.3333, 0.6667, 0.2203], ["Ga", 0.3333, 0.1667, 0.2203], ["Ga", 0.5, 0.5, 0.2203], ["Ga", 0.6667, 0.8333, 0.2203], ["Ga", 0.5, 0.0, 0.2203], ["Ga", 0.6667, 0.3333, 0.2203], ["Ga", 0.8333, 0.6667, 0.2203], ["Ga", 0.8333, 0.1667, 0.2203], ["N", 0.1667, 0.6667, 0.2339], ["N", 0.3333, 1.0, 0.2339], ["N", 0.1667, 0.1667, 0.2339], ["N", 0.3333, 0.5, 0.2339], ["N", 0.5, 0.8333, 0.2339], ["N", 0.5, 0.3333, 0.2339], ["N", 0.6667, 0.6667, 0.2339], ["N", 0.8333, 1.0, 0.2339], ["N", 0.6667, 0.1667, 0.2339], ["N", 0.8333, 0.5, 0.2339], ["N", 0.0, 0.8333, 0.2339], ["N", 1.0, 0.3333, 0.2339], ["H", 0.3333, 1.0, 0.2555], ["H", 0.1667, 0.1667, 0.2555], ["H", 0.3333, 0.5, 0.2555], ["H", 0.5, 0.8333, 0.2555], ["H", 0.6667, 0.6667, 0.2555], ["H", 0.6667, 0.1667, 0.2555], ["H", 0.8333, 0.5, 0.2555], ["H", 0.0, 0.8333, 0.2555], ["H", 1.0, 0.3333, 0.2555], ["N", 0.7212, 0.3545, 0.7809], ["O", 0.1484, 0.2322, 0.7372], ["Be", 0.8179, 0.8494, 0.6429], ["O", 0.5261, 0.1418, 0.852], ["Be", 0.7774, 0.2241, 0.7709], ["Be", 0.2969, 0.6286, 0.8783], ["La", 0.7431, 0.186, 0.8707], ["O", 0.3976, 0.3537, 0.912], ["O", 0.6638, 0.5554, 0.8077], ["O", 0.1742, 0.2318, 0.8709], ["Be", 0.4641, 0.0566, 0.6975], ["Be", 0.0091, 0.8658, 0.959], ["O", 0.219, 0.4261, 0.774], ["Be", 0.4049, 0.3219, 0.9452], ["La", 0.8438, 0.5337, 0.6658], ["O", 0.9153, 0.8808, 0.7697], ["Be", 0.7709, 0.3112, 0.8106], ["La", 0.3424, 0.9516, 0.8696], ["O", 0.8587, 0.9578, 0.8388], ["Be", 0.1535, 0.1578, 0.9573], ["O", 0.4648, 0.4885, 0.633], ["La", 0.0897, 0.9349, 0.6638], ["Be", 0.9036, 0.0395, 0.6863], ["N", 0.9421, 0.2968, 0.7523], ["La", 0.5088, 0.296, 0.823], ["La", 0.3271, 0.6986, 0.8067], ["O", 0.4939, 0.2004, 0.7071], ["N", 0.3243, 0.6437, 0.6386], ["O", 0.6458, 0.1131, 0.917], ["Be", 0.9642, 0.7747, 0.7722], ["Be", 0.3423, 0.9726, 0.6436], ["La", 0.027, 0.9454, 0.8656], ["La", 0.8182, 0.7731, 0.7209], ["O", 0.8583, 0.7256, 0.636], ["La", 0.7946, 0.9736, 0.9321], ["La", 0.1939, 0.7341, 0.93], ["O", 0.286, 0.7178, 0.8539], ["La", 0.9928, 0.5545, 0.8615], ["Be", 0.4788, 0.5754, 0.8542], ["O", 0.9965, 0.5247, 0.9593], ["La", 0.1483, 0.3387, 0.8223], ["O", 0.0944, 0.9871, 0.7173], ["Be", 0.8518, 0.1525, 0.736], ["O", 0.1928, 0.8097, 0.6336], ["Be", 0.355, 0.4107, 0.7698], ["O", 0.4562, 0.8359, 0.9114], ["O", 0.0999, 0.7878, 0.8884], ["O", 0.665, 0.5615, 0.901], ["O", 0.5042, 0.4645, 0.9607], ["O", 0.0607, 0.3864, 0.6777], ["O", 0.8497, 0.6772, 0.8562], ["O", 0.1626, 0.3057, 0.9607], ["O", 0.3082, 0.0998, 0.6335], ["O", 0.1972, 0.6383, 0.7364], ["O", 0.1205, 0.8184, 0.7694], ["La", 0.2189, 0.4583, 0.7185], ["Be", 0.7617, 0.6871, 0.8823], ["Be", 0.0, 0.1519, 0.6406], ["O", 0.9411, 0.1588, 0.9013], ["La", 0.5224, 0.8426, 0.6618], ["O", 0.5272, 0.0127, 0.9614], ["Be", 0.5394, 0.6861, 0.7557], ["O", 0.4451, 0.6431, 0.8805], ["Be", 0.7361, 0.6433, 0.8347], ["O", 0.0094, 0.7328, 0.6942], ["O", 0.189, 0.5504, 0.901], ["O", 0.785, 0.8331, 0.8893], ["O", 0.1028, 0.538, 0.8125], ["O", 0.6347, 0.6976, 0.8427], ["O", 0.6211, 0.9214, 0.8643], ["Be", 0.3197, 0.3168, 0.8824], ["O", 0.3479, 0.9893, 0.9209], ["O", 0.0023, 0.3251, 0.8582], ["Be", 0.6094, 0.9448, 0.7314], ["O", 0.3123, 0.419, 0.6762], ["O", 0.1404, 0.3056, 0.633], ["O", 0.3052, 0.6477, 0.9615], ["O", 0.5128, 0.9545, 0.7086], ["O", 0.8926, 0.0624, 0.7177], ["Be", 0.3527, 0.5113, 0.6473], ["La", 0.4565, 0.6204, 0.9343], ["Be", 0.0619, 0.1098, 0.7172], ["O", 0.7868, 0.1834, 0.8042], ["Be", 0.0407, 0.2387, 0.8776], ["O", 0.8189, 0.1722, 0.9606], ["N", 0.6649, 0.3654, 0.6392], ["O", 0.331, 0.97, 0.6778], ["La", 0.1721, 0.0702, 0.7719], ["N", 0.3098, 0.1706, 0.9589], ["La", 0.5702, 0.3693, 0.7408], ["Be", 0.6661, 0.1588, 0.9505], ["O", 0.3964, 0.5449, 0.8242], ["O", 0.7784, 0.3817, 0.8386], ["La", 0.7774, 0.4991, 0.9372], ["La", 0.0019, 0.5176, 0.7674], ["La", 0.4631, 0.308, 0.662], ["O", 0.218, 0.0109, 0.8379], ["Be", 0.0748, 0.2741, 0.7634], ["O", 0.9673, 0.0016, 0.63], ["Be", 0.5262, 0.4455, 0.8926], ["Be", 0.0061, 0.3647, 0.6466], ["La", 0.7946, 0.9778, 0.7938], ["O", 0.1627, 0.8822, 0.9625], ["O", 0.6147, 0.8046, 0.7336], ["O", 0.0555, 0.1461, 0.6754], ["La", 0.0181, 0.359, 0.9323], ["O", 0.8508, 0.6226, 0.7658], ["O", 0.7027, 0.0743, 0.751], ["O", 0.0299, 0.5134, 0.6335], ["O", 0.0411, 0.1624, 0.7896], ["Be", 0.4949, 0.9874, 0.9273], ["O", 0.5569, 0.7352, 0.7877], ["O", 0.4822, 0.9825, 0.6332], ["La", 0.2057, 0.8346, 0.7216], ["O", 0.6632, 0.2975, 0.9616], ["N", 0.3843, 0.2857, 0.7804], ["O", 0.4618, 0.5273, 0.7484], ["Be", 0.2902, 0.0272, 0.947], ["O", 0.881, 0.7155, 0.9615], ["O", 0.8868, 0.2028, 0.6357], ["O", 0.6991, 0.5348, 0.7037], ["O", 0.6793, 0.8385, 0.6317], ["O", 0.8326, 0.8872, 0.6764], ["O", 0.8754, 0.4259, 0.902], ["Be", 0.1821, 0.6557, 0.6379], ["Be", 0.5583, 0.6323, 0.8108], ["Be", 0.7485, 0.513, 0.787], ["O", 0.6355, 0.7923, 0.9608], ["Be", 0.5174, 0.8112, 0.884], ["O", 0.455, 0.4163, 0.863], ["Be", 0.7258, 0.8645, 0.8586], ["Be", 0.1524, 0.3184, 0.6675], ["N", 0.0042, 0.0093, 0.9587]]}, "definitions": "The barrier for holes is the channel's valence edge less the insulator's, and that for electrons is the insulator's conduction edge less the channel's. By our own rule, the glass's valence edge passes over one filled level for every 20 anions, which in oxides usually puts it 0.2 to 0.7 eV under the highest, and with nitrogen can put it further. Its conduction edge passes over up to as many empty levels that are spread over fewer than ten atoms.", "run_times": ["r²SCAN and HSE06 on the channel's crystal (4 atoms): 11 s on 16 vCPUs (Intel Xeon).", "melt, quench and vibrations of the glass with PET-MAD, 6 runs (118 atoms): 1,017 to 1,913 s each on 4 vCPUs (AMD EPYC, Intel Xeon).", "r²SCAN relaxation of the glass in the DFT code, 6 runs (118 atoms): 192 to 790 s each on 16 vCPUs (AMD EPYC, Intel Xeon).", "levels of the glass in the DFT code, once with HSE06 and twice with dielectric-dependent PBE0, 6 runs (118 atoms): 216 to 395 s each on 16 vCPUs (AMD EPYC, Intel Xeon).", "melt and quench of the insulator on the channel with PET-MAD, 10 runs (301 atoms): 750 to 2,170 s each on 16 vCPUs (AMD EPYC, Intel Xeon).", "r²SCAN relaxation of the stack in the DFT code, 10 runs (391 atoms): 477 to 1,384 s each on 16 vCPUs (AMD EPYC, Intel Xeon)."]}